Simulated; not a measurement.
{"formula": "Rb2ReBr4F2", "space_group": "C2/m", "property": "electric field gradients and quadrupole couplings", "method": {"name": "r²SCAN+rVV10", "program": "dft", "known_error": "In our tests on 74 crystals, none a known magnet or with a U, 83 quadrupole couplings lay typically 10% from the measured ones, but small ones can be far off, and in four salts with nearly degenerate d orbitals Fe's Mössbauer splittings were mostly 1.6 to 3 times too large."}, "notes": ["The gradients are for atoms at rest. Vzz is the tensor's principal value of largest size. A coupling is the size of eQVzz/h, for the isotope's tabulated quadrupole moment Q (Stone, IAEA, INDC(NDS)-0833, 2021). The gradients are calculated with harder PAW data than usual, which can change the gradients at elements other than Re by about a tenth.", "Spin–orbit coupling is left out, which can move the gradients at and beside Re. In our tests it moved some heavy elements' by next to nothing, and Bi's in Bi₂Se₃ by over half.", "The gradients are those of the magnetic state, whose order, uneven filling of the orbitals or slight distortion can give a site a gradient or an asymmetry that the structure's symmetry forbids. Where it makes a site's atoms differ, the largest is given. An NQR line leaves out the hyperfine field of that order, which would split it.", "The remaining notes are on the crystal's structure and ground state.", "Without a U, the gap in r²SCAN+rVV10 of a compound with moments on an open d shell can be several times too narrow.", "With spin–orbit coupling a gap in r²SCAN+rVV10 is usually too narrow, so it needn't be nearer the real one than the gap without.", "The magnetic orders were compared without spin–orbit coupling, which is strong on Re, and can change which is lowest.", "r²SCAN+rVV10 can choose the wrong magnetic order, or give one to a crystal that really has none."], "caution": "Some of these results are doubtful; see the notes after them.", "values": {"sites": {"Rb": {"Vzz_1e21_V_per_m2": -2.43, "asymmetry": 0.84, "isotope": "87Rb", "quadrupole_coupling_size_MHz": 7.86, "highest_NQR_line_MHz": 4.37}, "Re": {"Vzz_1e21_V_per_m2": -24.1, "asymmetry": 0.03, "Vzz_axis": "towards a neighbouring F", "isotope": "187Re", "quadrupole_coupling_size_MHz": 1129, "highest_NQR_line_MHz": 339}, "Br": {"Vzz_1e21_V_per_m2": 30.5, "asymmetry": 0.03, "isotope": "79Br", "quadrupole_coupling_size_MHz": 228, "highest_NQR_line_MHz": 114}, "F": {"Vzz_1e21_V_per_m2": 10.5, "asymmetry": 0.04}}}, "structure": {"cell": {"a": 11.938, "b": 7.275, "c": 7.269, "beta": 127.33}, "sites": [["Rb", "4i", 0.2504, 0, 0.6937], ["Re", "2a", 0, 0, 0], ["Br", "8j", 0.0357, 0.2442, 0.7939], ["F", "4i", 0.2009, 0, 0.2603]], "relaxed_in": "r²SCAN+rVV10", "starting_structure": "a calculated one from the Alexandria database"}, "ground_state": {"method": "r²SCAN+rVV10", "program": "dft", "energy_above_hull_meV_per_atom": 42, "magnetic_order": "antiferromagnetic"}, "notes_on_the_results": {"notes": ["By Löwdin's projections, Re's d orbitals hold 5.15 electrons, and dxy + dx²−y² − (dxz + dyz)/2 − dz² is +0.22, with z along the axis of Vzz. These counts move charge from anions to cations, so they compare only between sites with like neighbours, and to about 0.03 electron. A positive imbalance makes Vzz more positive, but uneven p orbitals, which aren't counted, often outweigh it.", "Where the asymmetry is near 1, Vzz's sign and axis say little."]}, "run_times": {"this_property": ["r²SCAN+rVV10 single point with electric field gradients (18 atoms, 72 k-points, spin-polarised, 800 eV cutoff): 3.3 min on 16 vCPUs (Intel Xeon).", "r²SCAN+rVV10 single point (18 atoms, 72 k-points, spin-polarised): 58 s on 16 vCPUs (Intel Xeon).", "Together these used 68 vCPU-minutes."]}}